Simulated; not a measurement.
{"material": "amorphous SiO₂/largely crystalline HfO₂ with an oxide layer of 50% Dy and 50% V", "family": "dipole layers between amorphous silica and largely crystalline hafnia", "design": {"dopant": "Dy", "codopant": "V", "share": 50}, "added_cations_1e14_per_cm2": {"Dy": 3.63, "V": 3.63}, "method": "Learned potentials made this structure. NEP89 quenched the two films, and PET-MAD relaxed them, and then, with every mass set to 25 u, melted the middle of the stack at 5000 K, held it at 3200 K for 4.5 ps, cooled it to 1400 K in 9 ps and then to 100 K, and relaxed it. r²SCAN in our DFT code at 500 eV (PAW, Γ point, dipole correction) then relaxed it for up to 12 steps, towards 0.12 eV/Å. Atoms tagged 0 stayed where the potentials put them, and those tagged 2 moved as one body. The undoped stacks' and crystalline oxides' values were calculated beforehand in our DFT code, with the same PAW files. A threshold shift is the vacuum step of a blank, which is the same stack with a layer of HfO₂, less this stack's. The learned potential is poor for open 4f shells, so it melted Y in place of Dy, and only the DFT relaxation tells the two apart. There Dy is trivalent, with its 4f electrons held in the core, so their levels are left out of the gap.", "check_against_measurements": "This method missed its check: for six elements, differences between mean shifts were 0.32 V off, where 0.25 was allowed and predicting no change gives 0.44. That supports a large change's direction, and not its size. The other quantities are unchecked. Measured with Dy alone, in other stacks: about −0.25 V from a 1 nm cap, of which an unknown share reached the interface (Van Elshocht et al., Journal of Vacuum Science and Technology B 27, 209, 2009). No measured shift was compared for V.", "limits": "There is no silicon channel, gate metal or fixed charge, and the layer was put at the interface by hand. The potentials have no explicit long-range electrostatics. PET-MAD's energies favour large dipoles more than r²SCAN's do, so it probably exaggerates differences between layers. The slab's free faces can set its gap. The melt's height is fixed by an assumed volume for each oxide, which the added thickness mostly repeats.", "note": "This is one small glass. Its step scatters from glass to glass by 0.6 to 1.2 V, depending on the layer, so only the mean of many is a prediction. A state's shares are as our DFT code divides it among the atoms, and another division would give other shares.", "caution": "Some of these results are doubtful; see the notes after them.", "zero_of_the_shifts": "The blank only adds HfO₂ to HfO₂, which should shift nothing, yet its vacuum step lies 0.26 ± 0.05 V from that of the stack with no layer, for an unknown cause. So the zero of these shifts is unsure by about that much, and those from the blank were mostly more negative than the measured ones.", "threshold_shift_of_all_cells_V": {"mean": -0.297, "standard_error": 0.083, "cells": 126, "mean_from_the_stack_with_no_layer": -0.037}, "r2SCAN": {"vacuum_step_hafnia_less_silica_eV": -1.821, "slab_gap_eV": 1.954, "highest_filled_state_shares": {"Si": 0.04, "O": 0.95, "Hf": 0.0, "V": 0.0, "Dy": 0.01}, "lowest_empty_state_shares": {"Si": 0.0, "O": 0.24, "Hf": 0.02, "V": 0.74, "Dy": 0.01}, "threshold_shift_V": 0.573, "largest_force_left_eV_per_angstrom": 0.108, "dopants": {"Dy": {"effective_coordination_number": 5.49, "oxygen_bond_angstrom": 2.267, "share_of_its_oxygens_on_Si": 0.39, "share_of_its_oxygens_on_Hf": 0.48}, "V": {"effective_coordination_number": 3.78, "oxygen_bond_angstrom": 1.711, "share_of_its_oxygens_on_Si": 0.2, "share_of_its_oxygens_on_Hf": 0.4}}, "Si_O_Si_bridges": 43, "oxygens_on_one_Si": 10, "O_O_bonds": 0}, "structure_from_the_learned_potentials": {"cell_angstrom": [10.5, 10.5, 30.0], "elements": "Si O O O O O O Si O Si O O Si O Si Si O O O O O O O Si O Si Si Si O Si O O Si O Si O O O Si Si O O O O O O Si Si O O O O O O Si Si O O O O O Si Si O O O O Si O Si O Si Hf O O Hf O O Hf Hf Hf O O Hf O O Hf O O O O O O Hf Hf O O Hf O O O O O O O O Hf O O Hf O O Hf Hf O O Hf O O O O O O Hf O Hf O O O Hf O O O Hf Hf Hf Hf O O O O O Hf Hf O O V O O Dy O O Dy O O V O O O O Dy O V O Dy O V O", "tags": "111010101010111010011001010101100011111010010110000111001101001101000001211112221112221121212212111211121112221221221211222121111212212121212222111111111111111111111111", "positions_angstrom": [[5.765, 3.818, 13.42], [3.261, 0.336, 14.389], [1.649, 4.976, 14.217], [4.388, 4.452, 6.341], [1.494, 6.847, 12.113], [7.135, 4.186, 6.274], [2.184, 1.865, 12.782], [8.097, 5.47, 6.649], [7.18, 3.601, 14.252], [2.338, 1.19, 6.085], [6.208, 1.276, 10.111], [5.652, 2.505, 7.718], [6.014, 7.444, 9.872], [7.152, 6.254, 10.223], [9.817, 2.652, 10.174], [0.326, 8.301, 8.71], [0.015, 9.437, 14.786], [5.387, 7.601, 8.318], [7.51, 8.94, 7.252], [6.695, 0.074, 12.446], [3.687, 6.424, 13.248], [2.685, 3.723, 8.053], [7.8, 0.941, 7.842], [1.881, 2.968, 11.552], [9.202, 10.196, 5.696], [5.71, 1.136, 11.662], [0.176, 9.542, 6.028], [2.292, 5.674, 12.915], [9.549, 5.746, 5.948], [2.929, 0.356, 12.779], [9.258, 1.185, 10.476], [5.148, 8.707, 6.057], [6.307, 1.23, 8.49], [0.181, 9.492, 7.642], [1.229, 8.358, 11.603], [5.891, 5.256, 12.675], [9.441, 8.335, 9.498], [4.805, 6.984, 10.897], [7.491, 4.908, 9.396], [5.132, 10.328, 6.313], [0.282, 3.145, 11.467], [1.743, 5.409, 6.113], [5.978, 4.854, 8.555], [2.582, 4.38, 11.906], [0.517, 6.892, 7.92], [2.765, 2.259, 10.324], [5.072, 6.654, 12.462], [0.481, 6.482, 6.346], [0.49, 7.967, 5.56], [2.345, 2.781, 5.628], [3.814, 0.568, 5.768], [6.655, 8.825, 10.324], [1.4, 8.506, 9.985], [5.705, 2.604, 12.329], [2.765, 4.144, 6.483], [6.256, 7.944, 6.988], [8.42, 3.68, 10.077], [5.78, 7.975, 13.113], [8.501, 5.274, 8.225], [4.247, 0.468, 11.863], [6.557, 0.323, 5.65], [7.849, 10.387, 6.581], [6.594, 9.3, 13.52], [10.212, 8.638, 12.246], [1.267, 0.123, 5.456], [0.544, 2.673, 9.063], [5.297, 0.058, 7.939], [2.272, 2.344, 8.798], [1.971, 1.234, 7.669], [5.749, 4.013, 7.164], [7.004, 6.656, 6.369], [9.7, 8.437, 13.863], [10.03, 2.259, 24.109], [4.754, 5.25, 18.321], [4.727, 4.153, 20.649], [0.711, 5.798, 20.382], [1.884, 0.478, 20.8], [3.632, 4.008, 24.536], [2.19, 7.507, 23.014], [4.78, 5.756, 24.102], [3.29, 3.895, 19.225], [2.015, 2.324, 19.039], [7.538, 2.293, 18.983], [10.028, 5.758, 24.118], [6.03, 5.757, 22.517], [6.072, 0.506, 24.483], [0.585, 2.334, 20.458], [1.974, 4.003, 20.918], [8.88, 7.51, 24.544], [4.525, 2.159, 19.131], [8.884, 0.515, 24.544], [4.4, 10.243, 20.003], [8.881, 4.007, 24.539], [4.779, 9.254, 24.108], [0.785, 9.17, 20.413], [0.78, 9.252, 22.532], [9.924, 4.069, 20.6], [8.59, 4.155, 19.075], [9.743, 6.933, 14.486], [0.823, 4.01, 24.482], [9.95, 7.473, 20.601], [3.693, 8.623, 16.147], [7.25, 4.052, 20.802], [3.308, 9.255, 22.72], [1.934, 7.523, 20.868], [2.133, 5.571, 18.941], [10.026, 6.23, 16.351], [8.559, 2.26, 22.72], [0.824, 0.508, 24.482], [7.445, 7.509, 23.011], [9.91, 5.793, 18.679], [3.632, 7.506, 24.535], [10.031, 9.258, 24.119], [5.876, 5.818, 20.312], [8.558, 9.261, 22.733], [3.304, 5.757, 22.719], [8.411, 0.422, 19.122], [0.786, 2.258, 22.527], [4.798, 7.466, 19.803], [7.007, 0.522, 20.814], [0.778, 5.761, 22.53], [3.311, 2.256, 22.726], [6.073, 4.013, 24.483], [6.026, 2.396, 20.396], [3.632, 0.505, 24.539], [5.879, 9.108, 20.425], [3.313, 3.615, 16.933], [0.299, 2.786, 15.706], [1.142, 7.206, 16.861], [7.446, 0.51, 23.016], [5.907, 9.886, 14.886], [8.557, 5.76, 22.729], [6.072, 7.503, 24.478], [8.589, 7.514, 19.109], [7.443, 4.01, 23.01], [3.086, 0.603, 18.853], [4.779, 2.257, 24.115], [10.108, 2.742, 18.478], [6.033, 2.263, 22.532], [6.234, 5.59, 15.867], [0.822, 7.509, 24.492], [6.033, 9.253, 22.525], [2.194, 4.006, 23.01], [2.195, 0.506, 23.012], [2.044, 9.243, 18.691], [7.256, 9.221, 18.926], [0.028, 1.828, 17.043], [2.129, 9.554, 12.289], [9.835, 9.299, 18.926], [2.426, 3.109, 14.919], [1.385, 0.79, 17.121], [8.713, 4.51, 16.755], [3.103, 7.298, 18.076], [9.217, 0.681, 17.1], [9.803, 0.764, 20.475], [7.186, 4.194, 15.912], [4.523, 3.741, 14.48], [4.207, 0.478, 17.03], [7.348, 5.814, 18.917], [8.151, 8.924, 13.612], [0.314, 9.257, 16.889], [6.193, 3.271, 16.819], [4.3, 10.046, 15.648], [3.693, 6.088, 16.145], [8.544, 9.679, 10.793], [7.201, 7.449, 20.894], [4.589, 4.833, 16.6], [8.961, 7.675, 17.06]]}, "structure_after_r2SCAN": {"cell_angstrom": [10.5, 10.5, 30.0], "elements": "Si O O O O O O Si O Si O O Si O Si Si O O O O O O O Si O Si Si Si O Si O O Si O Si O O O Si Si O O O O O O Si Si O O O O O O Si Si O O O O O Si Si O O O O Si O Si O Si Hf O O Hf O O Hf Hf Hf O O Hf O O Hf O O O O O O Hf Hf O O Hf O O O O O O O O Hf O O Hf O O Hf Hf O O Hf O O O O O O Hf O Hf O O O Hf O O O Hf Hf Hf Hf O O O O O Hf Hf O O V O O Dy O O Dy O O V O O O O Dy O V O Dy O V O", "tags": "111010101010111010011001010101100011111010010110000111001101001101000001211112221112221121212212111211121112221221221211222121111212212121212222111111111111111111111111", "positions_angstrom": [[5.914, 3.883, 13.256], [3.619, 0.248, 14.146], [1.675, 5.287, 14.462], [4.388, 4.452, 6.341], [1.551, 6.747, 11.992], [7.135, 4.186, 6.274], [2.159, 1.668, 12.719], [8.097, 5.47, 6.649], [7.397, 3.686, 13.932], [2.338, 1.19, 6.085], [6.295, 1.331, 10.087], [5.652, 2.505, 7.718], [6.025, 7.5, 9.851], [7.144, 6.299, 10.194], [9.815, 2.686, 10.176], [0.326, 8.301, 8.71], [0.113, 9.578, 14.478], [5.387, 7.601, 8.318], [7.51, 8.94, 7.252], [6.69, 0.109, 12.401], [3.726, 6.442, 13.21], [2.685, 3.723, 8.053], [7.8, 0.941, 7.842], [1.856, 2.89, 11.62], [9.202, 10.196, 5.696], [5.731, 1.155, 11.587], [0.176, 9.542, 6.028], [2.292, 5.739, 13.022], [9.549, 5.746, 5.948], [3.045, 0.258, 12.62], [9.271, 1.22, 10.496], [5.148, 8.707, 6.057], [6.307, 1.23, 8.49], [0.181, 9.492, 7.642], [1.363, 8.283, 11.474], [5.921, 5.309, 12.493], [9.463, 8.33, 9.512], [4.792, 7.09, 10.869], [7.484, 4.935, 9.394], [5.132, 10.328, 6.313], [0.289, 3.18, 11.474], [1.743, 5.409, 6.113], [5.978, 4.854, 8.555], [2.528, 4.189, 12.376], [0.517, 6.892, 7.92], [2.769, 2.369, 10.336], [5.095, 6.711, 12.407], [0.481, 6.482, 6.346], [0.49, 7.967, 5.56], [2.345, 2.781, 5.628], [3.814, 0.568, 5.768], [6.672, 8.882, 10.29], [1.504, 8.458, 9.874], [5.662, 2.614, 12.272], [2.765, 4.144, 6.483], [6.256, 7.944, 6.988], [8.421, 3.716, 10.094], [5.811, 8.009, 13.105], [8.501, 5.274, 8.225], [4.264, 0.483, 11.597], [6.557, 0.323, 5.65], [7.849, 10.387, 6.581], [6.733, 9.295, 13.402], [10.371, 8.667, 12.037], [1.267, 0.123, 5.456], [0.548, 2.667, 9.072], [5.297, 0.058, 7.939], [2.272, 2.344, 8.798], [1.971, 1.234, 7.669], [5.749, 4.013, 7.164], [7.004, 6.656, 6.369], [9.847, 8.496, 13.619], [10.487, 2.399, 23.694], [5.186, 5.359, 17.964], [5.186, 4.284, 20.278], [1.129, 5.917, 19.968], [2.342, 0.619, 20.43], [4.089, 4.148, 24.121], [2.646, 7.646, 22.599], [5.237, 5.896, 23.687], [3.721, 4.008, 18.855], [2.425, 2.431, 18.634], [7.98, 2.425, 18.597], [10.485, 5.898, 23.703], [6.487, 5.897, 22.102], [6.529, 0.646, 24.068], [1.008, 2.462, 20.044], [2.409, 4.117, 20.519], [9.337, 7.649, 24.129], [4.945, 2.269, 18.825], [9.34, 0.655, 24.129], [4.84, 10.312, 19.629], [9.338, 4.147, 24.124], [5.236, 9.394, 23.693], [1.173, 9.33, 20.002], [1.236, 9.392, 22.117], [10.36, 4.185, 20.172], [9.02, 4.282, 18.64], [10.007, 6.995, 14.178], [1.28, 4.15, 24.067], [10.391, 7.592, 20.141], [4.072, 8.773, 16.06], [7.711, 4.208, 20.389], [3.764, 9.395, 22.305], [2.381, 7.676, 20.4], [2.543, 5.671, 18.56], [10.609, 6.259, 15.954], [9.016, 2.399, 22.305], [1.28, 0.648, 24.067], [7.902, 7.648, 22.596], [10.368, 5.875, 18.238], [4.088, 7.646, 24.12], [10.487, 9.398, 23.704], [6.331, 5.936, 19.902], [9.015, 9.4, 22.318], [3.761, 5.897, 22.304], [8.83, 0.539, 18.718], [1.243, 2.397, 22.112], [5.253, 7.586, 19.439], [7.459, 0.645, 20.406], [1.235, 5.901, 22.116], [3.767, 2.395, 22.311], [6.53, 4.153, 24.068], [6.488, 2.547, 20.006], [4.089, 0.644, 24.124], [6.355, 9.217, 20.022], [3.611, 3.777, 16.654], [0.417, 2.94, 15.196], [1.594, 7.397, 16.532], [7.903, 0.649, 22.601], [6.31, 9.887, 14.86], [9.014, 5.9, 22.314], [6.528, 7.643, 24.063], [9.03, 7.634, 18.622], [7.9, 4.15, 22.596], [3.525, 0.733, 18.56], [5.235, 2.396, 23.7], [10.524, 2.833, 18.032], [6.489, 2.403, 22.117], [6.534, 5.723, 15.505], [1.279, 7.649, 24.077], [6.49, 9.392, 22.11], [2.651, 4.146, 22.595], [2.652, 0.645, 22.596], [2.397, 9.474, 18.298], [7.679, 9.342, 18.492], [0.25, 1.956, 16.534], [2.332, 9.387, 12.206], [10.232, 9.442, 18.519], [2.619, 3.207, 14.769], [1.684, 1.052, 16.507], [9.094, 4.65, 16.366], [3.494, 7.47, 17.884], [9.493, 0.772, 16.689], [10.266, 0.858, 20.069], [7.543, 4.348, 15.574], [4.751, 3.888, 14.404], [4.564, 0.739, 16.709], [7.785, 5.941, 18.482], [8.281, 8.893, 13.254], [0.698, 9.377, 16.512], [6.624, 3.42, 16.532], [4.666, 10.151, 15.46], [4.0, 6.269, 15.9], [8.582, 9.706, 10.779], [7.656, 7.575, 20.483], [4.908, 4.997, 16.24], [9.471, 7.762, 16.656]]}, "notes_on_the_results": {"known_limit": "Where our DFT code holds a lanthanide's 4f shell in the core, it uses pslibrary's PAW files with an added f projector. That projector was set by agreement with VASP, so a repeat in VASP isn't wholly independent. "}, "run_times": ["melt and quench of 2 cells with the learned potential PET-MAD, 64 runs (168 atoms): 2,543 to 5,725 s each on 4 vCPUs (AMD EPYC, Intel Xeon).", "r²SCAN relaxation in our DFT code, 128 runs (168 atoms): 115 to 1,198 s each on 16 vCPUs (AMD EPYC, Intel Xeon).", "HSE06 single point in our DFT code, 4 runs (168 atoms): 693 to 1,513 s each on 16 vCPUs (AMD EPYC, Intel Xeon)."]}